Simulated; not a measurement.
{"formula": "Ba3HfTi2O9", "space_group": "P-3m1", "property": "Seebeck coefficient against doping and temperature", "of": {"carriers": "holes"}, "method": {"name": "Boltzmann equation at a constant relaxation time, on HSE06's bands with spin–orbit coupling, as our own script fitted them to its levels and r²SCAN's", "program": "The DFT code and BoltzTraP2 26.3.1", "known_error": "In our only tests with gaps over 1 eV in r²SCAN, on three oxides and TiCoSb, whose gaps reach 2.2 eV, it fell short of all 14 measured coefficients, typically by a third."}, "notes": ["BoltzTraP2 interpolated the bands from 224 k-points that symmetry leaves distinct, and misses further points near the edges by about 2 meV.", "Each mass is that of one parabolic band with as many holes and the same conductivity or Seebeck coefficient.", "The values without an axis are for grains of all orientations side by side.", "While one sign of carrier conducts, the coefficient depends on how the relaxation time changes with energy, and not on its length. The second set of values has scattering in proportion to the density of states, which in doped crystals missed measurements by more, nearly always falling short, and sometimes had the wrong sign.", "Doping only moves the Fermi level in the static crystal's bands, which is crude at 10²¹ per cm³. Phonon drag and polarons are left out, and whether the crystal can be so doped or so heated isn't calculated.", "The remaining notes are on the crystal's structure and ground state.", "The gap in r²SCAN is typically 20 to 30% too narrow, by our tests."], "caution": "Some of these results are doubtful; see the notes after them.", "structure": {"cell": {"a": 5.73, "c": 7.025}, "sites": [["Ba", "1a", 0, 0, 0], ["Ba", "2d", "1/3", "2/3", 0.3279], ["Hf", "1b", 0, 0, 0.5], ["Ti", "2d", "1/3", "2/3", 0.8366], ["O", "3e", 0.5, 0, 0], ["O", "6i", 0.1712, 0.8288, 0.6729]], "relaxed_in": "r²SCAN", "starting_structure": "a calculated one from the Alexandria database"}, "values": {"net_doping_per_cm3": [1e+18, 1e+19, 1e+20, 1e+21], "seebeck_coefficient_microvolt_per_K": {"300 K": [740, 541, 345, 161], "600 K": [811, 613, 415, 218], "900 K": [848, 650, 452, 254]}, "seebeck_coefficient_with_scattering_by_density_of_states_microvolt_per_K": {"300 K": [666, 469, 279, 129], "600 K": [776, 578, 381, 194], "900 K": [822, 624, 426, 231]}, "seebeck_coefficient_by_axis_microvolt_per_K": {"a": {"300 K": [741, 543, 347, 163], "600 K": [815, 617, 419, 223], "900 K": [853, 655, 457, 259]}, "c": {"300 K": [736, 538, 342, 157], "600 K": [802, 604, 406, 208], "900 K": [836, 638, 440, 242]}}, "conductivity_over_relaxation_time_1e18_per_ohm_m_s": {"300 K": [0.014, 0.14, 1.4, 14], "600 K": [0.013, 0.13, 1.3, 13], "900 K": [0.012, 0.12, 1.2, 12]}, "conductivity_over_relaxation_time_by_axis_1e18_per_ohm_m_s": {"a": {"300 K": [0.015, 0.15, 1.5, 14], "600 K": [0.014, 0.14, 1.4, 14], "900 K": [0.013, 0.13, 1.3, 13]}, "c": {"300 K": [0.014, 0.14, 1.4, 13], "600 K": [0.012, 0.12, 1.2, 12], "900 K": [0.01, 0.1, 1.0, 10]}}, "fermi_level_below_the_valence_band_top_eV": {"300 K": [-0.15, -0.09, -0.03, 0.05], "600 K": [-0.36, -0.24, -0.12, 0.01], "900 K": [-0.59, -0.41, -0.23, -0.04]}, "conductivity_mass_in_electron_masses": {"300 K": [1.9, 1.9, 2.0, 2.0], "600 K": [2.1, 2.1, 2.1, 2.2], "900 K": [2.3, 2.3, 2.4, 2.4]}, "seebeck_mass_in_electron_masses": {"300 K": [6.7, 6.7, 6.8, 6.8], "600 K": [5.9, 5.9, 5.9, 5.6], "900 K": [5.2, 5.2, 5.2, 5.0]}, "highest_power_factor_over_relaxation_time_1e10_W_per_m_K2_s": {"300 K": 37, "600 K": 62, "900 K": 76}, "doping_at_that_power_factor_per_cm3": {"300 K": 1e+21, "600 K": 1e+21, "900 K": 1e+21}, "seebeck_coefficient_at_that_power_factor_microvolt_per_K": {"300 K": 161, "600 K": 218, "900 K": 254}, "gap_of_these_bands_eV": 3.64}, "ground_state": {"method": "r²SCAN", "program": "dft", "energy_above_hull_meV_per_atom": 8, "magnetic_order": "none"}, "notes_on_the_results": {"notes": ["The bands are r²SCAN's, corrected by a fit to HSE06's own levels at 36 k-points. Near the edges the fit misses a point that is left out of it by about 3 meV, on average.", "The bands have a gap of 3.64 eV, against a gap of 2.57 eV in r²SCAN with spin–orbit coupling.", "Within 0.3 eV of their top, the valence bands have maxima at A (one valley, shared by 2 bands), at A (one valley, 0.02 eV lower), at Γ (one valley, shared by 2 bands, 0.07 eV lower), at Γ (one valley, 0.24 eV lower) and further off at other points. Valleys with a barrier of under 15 meV between them count as one.", "The highest power factor is sought among the dopings of 10¹⁷ to 10²¹ per cm³ that give the coefficient the carriers' own sign, and leave the Fermi level within 0.5 eV of the gap. At 300, 600 and 900 K it is still rising at one of those limits."]}, "run_times": {"this_property": ["r²SCAN+SOC single point with band energies, 6 runs (15 atoms, 4×4×4 k-mesh): from 11 s (bands at 6 k-points) to 34 s (bands at 94 k-points) on 16 vCPUs (AMD EPYC), summing to 2.0 min.", "Gaussian-process model of a hybrid's correction to the bands, 3 runs: 1 to 3 s each on 4 vCPUs (AMD EPYC), summing to 6 s.", "HSE06+SOC single point with band energies, 2 runs (15 atoms, 18 k-points, light settings): 1.8 min (bands at 12 k-points) and 2.2 min (bands at 18 k-points) on 16 vCPUs (AMD EPYC).", "BoltzTraP2, band interpolation and Boltzmann transport (15 atoms, 15 bands, 224 irreducible k-points): 8 s on 4 vCPUs (AMD EPYC).", "BoltzTraP2, band interpolation and search for valleys (15 atoms, 15 bands, 224 irreducible k-points): 4 s on 4 vCPUs (AMD EPYC).", "Together these used 97 vCPU-minutes."]}}